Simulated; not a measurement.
{"formula": "Ca5Cu2Ag", "space_group": "I4/mcm", "property": "plasma frequency and Fermi velocity", "method": {"name": "r²SCAN", "program": "The DFT code and BoltzTraP2 26.3.1", "known_error": "In our tests on 28 metals, its plasma frequencies missed the measured ones by 13% in the median and were mostly too high, most of all in the magnets Fe and FeSn, at 1.7 and 2.6 times the measured."}, "notes": ["BoltzTraP2 interpolated the bands from 851 irreducible k-points. The sums over the Fermi surface are at 300 K, without spin–orbit coupling. The plasma frequency is Drude's, unscreened. All electrons are taken to have one mean free path λ, which isn't calculated. Correlations that make electrons heavier are left out."], "values": {"plasma_frequency_eV": 3.17, "rms_fermi_velocity_1e5_m_per_s": 4.36, "resistivity_times_mean_free_path_1e-16_ohm_m2": 22.7, "lowest_plasma_frequency_eV": 2.99, "highest_plasma_frequency_eV": 3.26, "resistivity_times_mean_free_path_along_best_axis_1e-16_ohm_m2": 21.4, "resistivity_times_mean_free_path_along_worst_axis_1e-16_ohm_m2": 25.7}, "structure": {"cell": {"a": 7.741, "c": 14.806}, "sites": [["Ca", "4c", 0, 0, 0], ["Ca", "16l", 0.1717, 0.6717, 0.1413], ["Cu", "8h", 0.389, 0.889, 0], ["Ag", "4a", 0, 0, 0.25]], "relaxed_in": "r²SCAN", "starting_structure": "a calculated one from the Alexandria database"}, "ground_state": {"method": "r²SCAN", "program": "dft", "energy_above_hull_meV_per_atom": 0, "magnetic_order": "none"}, "notes_on_the_results": {"notes": ["The plasma frequency is 3.26 eV in the ab plane and 2.99 along c, with a root mean square of 3.17. On their own k-mesh, these sums have 0.56 states per eV and atom at the Fermi level.", "The resistivity times λ is 21.4 × 10⁻¹⁶ Ω m² in the ab plane and 25.7 along c, with a harmonic mean of 22.7."]}, "run_times": {"this_property": ["r²SCAN single point with band energies, 9 runs (16 atoms, 5×5×5 k-mesh): from 14 s (bands at 27 k-points) to 61 s (bands at 851 k-points) on 16 vCPUs (AMD EPYC), summing to 5.1 min.", "BoltzTraP2, band interpolation and Boltzmann transport, 5 runs (16 atoms, 11 bands): from 3 s (27 irreducible k-points) to 9 s (851 irreducible k-points) on 4 vCPUs (AMD EPYC), summing to 25 s.", "Together these used 83 vCPU-minutes."]}}